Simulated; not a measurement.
{"formula": "Sc2SiO5", "space_group": "I4_1/amd", "property": "band gap", "method": {"name": "HSE06, without phonons or spin–orbit coupling, but for the values that name the coupling", "program": "dft"}, "notes": ["Coordinates of k are in the reciprocal axes of the conventional cell."], "values": {"band_gap_eV": 4.52, "gap_type": "indirect", "valence_top_at": "zone-boundary point k = (0, 0, 1)", "conduction_bottom_at": "Γ", "least_direct_gap_eV": 4.62, "least_direct_gap_at": "Γ", "band_gap_with_spin_orbit_eV": 4.52}, "structure": {"origin_choice": 2, "cell": {"a": 5.586, "c": 12.716}, "sites": [["Sc", "8c", 0, 0, 0], ["Si", "4b", 0, 0.25, 0.375], ["O", "4a", 0, 0.75, 0.125], ["O", "16h", 0, 0.0025, 0.3062]], "relaxed_in": "r²SCAN", "starting_structure": "a calculated one from the Alexandria database"}, "ground_state": {"method": "r²SCAN", "program": "dft", "energy_above_hull_meV_per_atom": 65, "band_gap_eV": 3.23, "magnetic_order": "none"}, "notes_on_the_results": {"notes": ["Spin–orbit coupling doesn't change the gap in r²SCAN on this structure, and so is taken not to change HSE06's.", "The remaining notes are on the crystal's structure and ground state.", "Another structure of this formula, one from the Materials Project in space group C2/c, lies 49 meV per atom below the crystal."], "on_the_method": {"known_error": "In our tests on crystals other than halides to which it gave 4 to 6 eV, HSE06 missed 14 measured band gaps by 0.4 eV on average, nearly always too narrow, and 28 edges of absorption by as much, either way."}}, "run_times": {"this_property": ["HSE06 single point with band energies (16 atoms, 32 k-points, bands at 2 k-points): 12 s on 16 vCPUs (AMD EPYC).", "r²SCAN+SOC single point with band energies (16 atoms, 75 k-points, with a search for the band edges over many further k-points): 12 s on 16 vCPUs (AMD EPYC).", "Together these used 6.4 vCPU-minutes.", "Of these, the runs added for a study of the band edges with spin–orbit coupling (methods run: r²SCAN+SOC) used 3.2 vCPU-minutes.", "A calculation may also rest on runs that weren't added for it."]}}